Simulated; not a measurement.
{"formula": "YCu4Al8Si", "space_group": "I4/mmm", "property": "relaxed structure and formation energy", "method": {"name": "r²SCAN", "program": "dft", "known_error": "On alloys and other crystals with few anions or none in our tests, it missed measured formation enthalpies by 0.05 eV per atom and volumes by 1.5% on average. Its competing phases and elements may have used any of our builds. Put on one zero, their energies agreed within 0.13 meV per atom in nine of ten, but about one magnetic run in fifty ended in another state."}, "notes": ["A learned potential took the relaxation's first steps, and DFT finished it. No distortion of lower symmetry was looked for, except any that an order of spins or orbitals brings, so the crystal may be unstable against one.", "The hull is built from a list of measured and predicted phases of these elements, in the same method. Most of those were relaxed by a learned potential and then loosely by DFT, which in a few left the potential's cell as it was.", "In our tests the cohesive energies of 22 transition metals missed by 0.4 eV per atom on average, and a compound carries its elements' errors in proportion.", "The states at the Fermi level are averaged over about 0.1 eV.", "A label such as Cu1 counts that element's sites, in the structure's order.", "The formation energy is relative to hcp Y (ferromagnetic in r²SCAN, unlike the real metal; the moments lower that metal by about 40 meV per Y atom), fcc Cu, fcc Al and diamond Si.", "Our list of phases has no other structure of this formula, so none was compared."], "structure": {"cell": {"a": 5.76, "c": 27.355}, "sites": [["Y", "4d", 0, 0.5, 0.25], ["Cu", "2a", 0, 0, 0], ["Cu", "2b", 0, 0, 0.5], ["Cu", "4e", 0, 0, 0.207], ["Cu", "8g", 0, 0.5, 0.1044], ["Al", "16m", 0.2459, 0.2459, 0.1551], ["Al", "16m", 0.2498, 0.2498, 0.4478], ["Si", "4e", 0, 0, 0.2892]], "relaxed_in": "r²SCAN", "before_relaxation": {"source": "a guess, made by putting other elements into another crystal's structure, and relaxing or resizing it with learned potentials", "space_group": "I4/mmm", "cell": {"a": 5.762, "c": 27.546}, "sites": [["Y", "4d", 0, 0.5, 0.25], ["Cu", "2a", 0, 0, 0], ["Cu", "2b", 0, 0, 0.5], ["Cu", "4e", 0, 0, 0.2065], ["Cu", "8g", 0, 0.5, 0.1046], ["Al", "16m", 0.2455, 0.2455, 0.1547], ["Al", "16m", 0.2498, 0.2498, 0.4479], ["Si", "4e", 0, 0, 0.2888]]}}, "values": {"formation_energy_eV_per_atom": -0.349, "energy_above_hull_meV_per_atom": 0, "cohesive_energy_eV_per_atom": 4.14, "band_gap_eV": 0.0, "states_at_fermi_level_per_eV_per_atom": 0.22, "unenhanced_sommerfeld_coefficient_mJ_per_K2_per_mol_of_atoms": 0.53, "density_g_per_cm3": 4.3, "volume_Å3_per_atom": 16.21, "magnetic_order": "none", "dimensions_of_bonding": 3, "is_polar": false, "nearest_neighbours_Å": {"Cu–Si": 2.25, "Cu–Al": 2.45, "Y–Si": 3.07}, "neighbours": {"Y": "4 Si at 3.07 Å, 4 Cu at 3.11 Å and 8 Al at 3.30 Å", "Cu1, Cu2 and Cu4": "8 Al at 2.46 to 2.49 Å [cube]", "Cu3": "1 Si at 2.25 Å, 4 Al at 2.45 Å and 4 Y at 3.11 Å", "Al1": "3 Cu (1 at 2.45 and 2 at 2.46 Å), 1 Si at 2.57 Å, 5 Al (1 at 2.81, 2 at 2.83 and 2 at 2.93 Å) and 2 Y at 3.30 Å", "Al2": "4 Cu at 2.49 Å and 6 Al (1 at 2.81, 1 at 2.86 and 4 at 2.88 Å)", "Si": "1 Cu at 2.25 Å, 4 Al at 2.57 Å and 4 Y at 3.07 Å"}, "lowest_mixture_of_other_formulas": [{"formula": "CuAl2", "space_group": "Fm-3m", "share_of_atoms": 0.5, "formation_energy_eV_per_atom": -0.211, "structure_is_from": "the Materials Project"}, {"formula": "YCu4Al8", "space_group": "I4/mmm", "share_of_atoms": 0.309, "formation_energy_eV_per_atom": -0.339, "structure_is_from": "the Materials Project"}, {"formula": "Y2CuSi3", "space_group": "Fmmm", "share_of_atoms": 0.143, "formation_energy_eV_per_atom": -0.8, "structure_is_from": "OQMD"}, {"formula": "Al", "share_of_atoms": 0.048}], "energy_above_that_mixture_meV_per_atom": -24}, "notes_on_the_results": {"notes": ["The relaxed crystal is itself among the listed phases, one built by analogy with a form of SmAu₄Al₈Si.", "No lower state came from starting with parallel spins."]}, "run_times": {"relaxation_and_ground_state": ["The learned potential PET-MAD, first guess at the structure, which DFT may not use (28 atoms): 9 s on 4 vCPUs (Intel Xeon).", "r²SCAN single point, 2 runs (28 atoms): 14 s (72 k-points, light settings) and 17 s (25 k-points, spin-polarised) on 4 vCPUs (AMD EPYC).", "r²SCAN single point, 3 runs (28 atoms): from 10 s (72 k-points, spin-polarised, light settings) to 13 s (243 k-points) on 16 vCPUs (AMD EPYC), summing to 34 s.", "r²SCAN relaxation (28 atoms, 100 k-points, 5 steps): 14 s on 16 vCPUs (AMD EPYC).", "r²SCAN single point with band energies (28 atoms, 100 k-points, bands at 60 k-points): 18 s on 16 vCPUs (AMD EPYC).", "Together these used 20 vCPU-minutes."]}}